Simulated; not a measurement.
{"formula": "TaVRh2", "space_group": "P4/mmm", "property": "relaxed structure and formation energy", "method": {"name": "r²SCAN", "program": "dft", "known_error": "On magnetic metals in our tests, it missed measured formation enthalpies by 0.08 eV per atom and volumes by 2% on average. Its competing phases and elements may have used any of our builds. Put on one zero, their energies agreed within 0.13 meV per atom in nine of ten, but about one magnetic run in fifty ended in another state."}, "notes": ["A learned potential took the relaxation's first steps, and DFT finished it. No distortion of lower symmetry was looked for, except any that an order of spins or orbitals brings, so the crystal may be unstable against one.", "The values with spin–orbit coupling rest on a further run, with no atom moved and the spins started along c. All the others leave it out.", "The hull is built from a list of measured and predicted phases of these elements, in the same method. Most of those were relaxed by a learned potential and then loosely by DFT, which in a few left the potential's cell as it was.", "In our tests the cohesive energies of 22 transition metals missed by 0.4 eV per atom on average, and a compound carries its elements' errors in proportion.", "The states at the Fermi level are averaged over about 0.1 eV.", "The formation energy is relative to bcc Ta, bcc V and fcc Rh.", "Our list of phases has no other structure of this formula, so none was compared.", "A non-collinear magnetic order, of which none was calculated, may be lower.", "r²SCAN can give a metal moments that are too large, or that the real one lacks, and can choose the wrong order."], "caution": "Some of these results are doubtful; see the notes after them.", "values": {"formation_energy_eV_per_atom": -0.468, "energy_above_hull_meV_per_atom": 58, "cohesive_energy_eV_per_atom": 6.35, "band_gap_eV": 0.0, "states_at_fermi_level_per_eV_per_atom": 0.53, "unenhanced_sommerfeld_coefficient_mJ_per_K2_per_mol_of_atoms": 1.26, "density_g_per_cm3": 12.46, "volume_Å3_per_atom": 14.58, "magnetic_order": "antiferromagnetic", "kind_of_order_is_decided_in_this_method": true, "net_moment_μB_per_formula_unit": 0.0, "formation_energy_with_spin_orbit_eV_per_atom": -0.468, "band_gap_with_spin_orbit_eV": 0.0, "states_at_fermi_level_with_spin_orbit_per_eV_per_atom": 0.53, "dimensions_of_bonding": 3, "is_polar": false, "nearest_neighbours_Å": {"V–Rh": 2.6, "Ta–Rh": 2.82}, "neighbours": {"Ta": "8 Rh at 2.82 Å and 4 Ta at 2.82 Å [cuboctahedron]", "V": "8 Rh at 2.60 Å and 4 V at 2.82 Å [cuboctahedron]", "Rh": "4 V at 2.60 Å, 4 Ta at 2.82 Å and 4 Rh at 2.82 Å [cuboctahedron]"}, "shortest_distances_of_other_pairs_Å": {"Ta–V": 3.66}, "lowest_mixture_of_other_formulas": [{"formula": "TaRh2", "space_group": "I4_1/amd", "share_of_atoms": 0.625, "formation_energy_eV_per_atom": -0.633, "structure_is_from": "our own calculations"}, {"formula": "V3Rh", "space_group": "Pm-3n", "share_of_atoms": 0.25, "formation_energy_eV_per_atom": -0.365, "structure_is_from": "the Materials Project"}, {"formula": "Ta2V3Rh", "space_group": "P6_3/mmc", "share_of_atoms": 0.125, "formation_energy_eV_per_atom": -0.314, "structure_is_by_analogy": true}], "energy_above_that_mixture_meV_per_atom": 58}, "structure": {"cell": {"a": 2.824, "c": 7.314}, "sites": [["Ta", "1a", 0, 0, 0], ["V", "1b", 0, 0, 0.5], ["Rh", "2h", 0.5, 0.5, 0.2715]], "relaxed_in": "r²SCAN", "before_relaxation": {"source": "a calculated one from the Alexandria database", "space_group": "P4/mmm", "cell": {"a": 2.832, "c": 7.403}, "sites": [["Ta", "1a", 0, 0, 0], ["V", "1b", 0, 0, 0.5], ["Rh", "2h", 0.5, 0.5, 0.2703]]}}, "notes_on_the_results": {"notes": ["In its magnetic order, a distortion shifts atoms by up to 0.05 Å, which is averaged out in the structure that is given."]}, "run_times": {"relaxation_and_ground_state": ["The learned potential PET-OMat, first guess at the structure, which DFT may not use (4 atoms): 7 s on 4 vCPUs (AMD EPYC).", "r²SCAN single point, 12 runs: from 4 s (4 atoms, 144 k-points, spin-polarised) to 31 s (16 atoms, 196 k-points, spin-polarised, light settings) on 4 vCPUs, summing to 2.7 min.", "r²SCAN single point, 6 runs (spin-polarised): from 8 s (16 atoms, 192 k-points, light settings) to 57 s (16 atoms, 864 k-points) on 16 vCPUs, summing to 2.4 min.", "r²SCAN relaxation (4 atoms, 845 k-points, spin-polarised, 5 steps): 14 s on 4 vCPUs (AMD EPYC).", "r²SCAN relaxation, 4 runs (spin-polarised): from 18 s (4 atoms, 3,456 k-points, 5 steps) to 38 s (16 atoms, 160 k-points, 6 steps) on 16 vCPUs (Intel Xeon), summing to 99 s.", "r²SCAN single point (8 atoms, 384 k-points, spin-polarised, light settings): 1.7 min on 4 vCPUs (Intel Xeon).", "r²SCAN single point with band energies (16 atoms, 864 k-points, bands at 197 k-points, spin-polarised): 46 s on 16 vCPUs (AMD EPYC).", "r²SCAN single point with density of states (16 atoms, 96 k-points, 768-point k-mesh for the density of states, spin-polarised): 24 s on 16 vCPUs (Intel Xeon).", "r²SCAN+SOC single point with density of states (16 atoms, 96 k-points, 768-point k-mesh for the density of states): 3.0 min on 16 vCPUs (Intel Xeon).", "Together these used 2.5 vCPU-hours."]}}